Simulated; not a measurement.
{"formula": "BaIn2ThTe4", "space_group": "P2/m", "property": "relaxed structure and formation energy", "method": {"name": "r²SCAN+rVV10", "program": "our DFT code"}, "notes": ["A learned potential took the relaxation's first steps, and DFT finished it. No distortion of lower symmetry was looked for, except any that an order of spins or orbitals brings, so the crystal may be unstable against one.", "The values with spin–orbit coupling rest on a further run, with no atom moved. All the others leave it out. In our tests on ThN and ThTe, the coupling raised the formation energy by 0.01 eV per atom in our DFT code, but by 0.06 and 0.03 in VASP.", "The hull is built from a list of measured and predicted phases of these elements, in the same method. Most of those were relaxed by a learned potential and then loosely by DFT, which in a few left the potential's cell as it was.", "In our tests the cohesive energies of Th to Cm missed by up to 1 eV per atom.", "A label such as In1 counts that element's sites, in the structure's order.", "The formation energy is relative to bcc Ba, fcc In, fcc Th and trigonal Te.", "Our list of phases has no other structure of this formula, so none was compared.", "Thorium has no stable isotope, so this crystal is radioactive."], "caution": "Some of these results are doubtful; see the notes after them.", "structure": {"cell": {"a": 8.211, "b": 4.645, "c": 8.366, "beta": 108.25}, "sites": [["Ba", "1a", 0, 0, 0], ["In", "1f", 0, 0.5, 0.5], ["In", "1g", 0.5, 0, 0.5], ["Th", "1e", 0.5, 0.5, 0], ["Te", "2m", 0.2816, 0, 0.7689], ["Te", "2n", 0.2768, 0.5, 0.2393]], "relaxed_in": "r²SCAN+rVV10", "before_relaxation": {"source": "a calculated one from the Alexandria database", "space_group": "P2/m", "cell": {"a": 8.292, "b": 4.699, "c": 8.477, "beta": 108.35}, "sites": [["Ba", "1a", 0, 0, 0], ["In", "1f", 0, 0.5, 0.5], ["In", "1g", 0.5, 0, 0.5], ["Th", "1e", 0.5, 0.5, 0], ["Te", "2m", 0.2839, 0, 0.7727], ["Te", "2n", 0.2777, 0.5, 0.2357]]}}, "values": {"formation_energy_eV_per_atom": -1.082, "energy_above_hull_meV_per_atom": 106, "cohesive_energy_eV_per_atom": 4.07, "band_gap_eV": 0.31, "gap_is_direct": false, "least_direct_gap_eV": 0.45, "density_g_per_cm3": 6.08, "volume_Å3_per_atom": 37.88, "magnetic_order": "none", "formation_energy_with_spin_orbit_eV_per_atom": -1.075, "band_gap_with_spin_orbit_eV": 0.28, "least_direct_gap_with_spin_orbit_eV": 0.42, "dimensions_of_bonding": 3, "is_polar": false, "nearest_neighbours_Å": {"Th–Te": 3.11, "In–Te": 3.29, "Ba–Te": 3.42}, "neighbours": {"Ba": "6 Te (4 at 3.42 and 2 at 3.45 Å) [BaTe₆ octahedron, angles 84 to 96°]", "In1": "6 Te (4 at 3.54 and 2 at 3.61 Å) [InTe₆ octahedron, angles 82 to 98°]", "In2": "6 Te (2 at 3.29 and 4 at 3.32 Å) [InTe₆ octahedron, angles 82 to 98°]", "Th": "6 Te (2 at 3.11 and 4 at 3.19 Å) [ThTe₆ octahedron, angles 87 to 93°]", "Te1": "2 Th at 3.19 Å, 3 In (1 at 3.29 and 2 at 3.54 Å) and 1 Ba at 3.45 Å", "Te2": "1 Th at 3.11 Å, 3 In (2 at 3.32 and 1 at 3.61 Å) and 2 Ba at 3.42 Å"}, "lowest_mixture_of_other_formulas": [{"formula": "BaTh2Te5", "space_group": "I4/mcm", "share_of_atoms": 0.5, "formation_energy_eV_per_atom": -1.627, "structure_is_by_analogy": true}, {"formula": "In4Te3", "space_group": "Pnnm", "share_of_atoms": 0.292, "formation_energy_eV_per_atom": -0.377, "structure_is_from": "the Materials Project"}, {"formula": "BaTe", "space_group": "Fm-3m", "share_of_atoms": 0.125, "formation_energy_eV_per_atom": -2.114, "structure_is_from": "the Materials Project"}, {"formula": "In", "share_of_atoms": 0.083}], "energy_above_that_mixture_meV_per_atom": 106}, "notes_on_the_results": {"notes": ["With a gap as narrow as this crystal's, r²SCAN+rVV10 can put the wrong valley lowest, as it does in Ge.", "Through its 6 Te, Ba shares edges with 2 Ba, 6 In and 4 Th, and corners with 6 In. Through its 6 Te, In1 shares edges with 4 Ba, 6 In and 2 Th, and corners with 6 Th. Through its 6 Te, In2 shares edges with 2 Ba, 6 In and 4 Th, and corners with 6 Ba. Through its 6 Te, Th shares edges with 4 Ba, 6 In and 2 Th, and corners with 6 In.", "No moments survive from a start with parallel spins.", "The band gap is indirect, from the zone-boundary point k = (0, 0, 0.5) to Γ. The least direct gap lies at the zone-boundary point k = (0, 0, 0.5). Here k is in the reciprocal axes of the conventional cell.", "Spin–orbit coupling changes the gap by at most a third, and on average narrows the direct gaps by under a third of the least one, so the bands are taken not to be inverted by it.", "In r²SCAN+rVV10, a gap as narrow as this crystal's is often half the real one, or less."], "on_the_method": {"known_error": "On compounds with a large volume per atom in our tests, it missed measured formation enthalpies by 0.06 eV per atom and volumes by 1.7% on average. Its competing phases and elements may have used any of our builds. Put on one zero, their energies agreed within 0.13 meV per atom in nine of ten, but about one magnetic run in fifty ended in another state."}}, "run_times": {"relaxation_and_ground_state": ["The learned potential PET-MAD, first guess at the structure, which DFT may not use (8 atoms): 18 s on 4 vCPUs (AMD EPYC).", "Our DFT code, r²SCAN+rVV10 single point, 3 runs (8 atoms): from 14 s (48 k-points) to 35 s (128 k-points) on 4 vCPUs (Intel Xeon), summing to 74 s.", "Our DFT code, r²SCAN+rVV10 relaxation, 2 runs (8 atoms): 13 s (60 k-points, 6 steps) and 20 s (120 k-points, 2 steps) on 16 vCPUs (Intel Xeon).", "Our DFT code, r²SCAN+rVV10 single point with band energies (8 atoms, 80 k-points, bands at 138 k-points): 26 s on 16 vCPUs (Intel Xeon).", "Our DFT code, r²SCAN+rVV10 single point with band energies (8 atoms, 80 k-points, bands at 21 k-points): 28 s on 4 vCPUs (Intel Xeon).", "Our DFT code, r²SCAN+rVV10+SOC single point with band energies, 2 runs (8 atoms, 48 k-points): 21 s (with a search for the band edges over many further k-points) and 24 s (bands at 13 k-points) on 16 vCPUs (Intel Xeon).", "Together these used 36 vCPU-minutes."]}}